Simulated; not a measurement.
{"formula": "CuNb3O8", "space_group": "P2_1/c", "property": "relaxed structure and ground state", "method": {"name": "PBEsol", "program": "VASP 6.6.1", "in_general": "The crystal is relaxed with density functional theory in VASP, a plane-wave PAW code, using PBEsol, a GGA functional, with spin. DFT starts from a learned potential's guess (PET-MAD or PET-OMat) where that lies near the starting structure, and from the starting structure too where the guess goes far. A few collinear magnetic orders are tried wherever a moment survives, and the relaxation keeps the starting symmetry unless such an order lowers it. All this is at 0 K, for perfectly ordered crystals, without zero-point energy, spin–orbit coupling, a Hubbard U or long-range dispersion forces. VASP gives the energies, forces and stresses, and our own optimiser moves the atoms and the cell, with the stress corrected for the finite cutoff."}, "structure": {"cell": {"a": 7.482, "b": 5.036, "c": 15.218, "beta": 107.44}, "sites": [["Cu", "4e", 0.2475, 0.2459, 0.0824], ["Nb", "4e", 0.014, 0.7481, 0.1635], ["Nb", "4e", 0.2447, 0.7523, 0.4234], ["Nb", "4e", 0.492, 0.2405, 0.3329], ["O", "4e", 0.0069, 0.0758, 0.0988], ["O", "4e", 0.085, 0.5782, 0.7848], ["O", "4e", 0.1486, 0.0797, 0.4543], ["O", "4e", 0.235, 0.6053, 0.1549], ["O", "4e", 0.2765, 0.0757, 0.8455], ["O", "4e", 0.3499, 0.6022, 0.5386], ["O", "4e", 0.4161, 0.0765, 0.2172], ["O", "4e", 0.4581, 0.5725, 0.8995]], "relaxed_in": "PBEsol", "starting_structure": "a calculated one from the Materials Project", "before_relaxation": {"space_group": "P2_1/c", "cell": {"a": 7.662, "b": 5.101, "c": 15.563, "beta": 107.17}, "sites": [["Cu", "4e", 0.2339, 0.2418, 0.0778], ["Nb", "4e", 0.0171, 0.7404, 0.1649], ["Nb", "4e", 0.2486, 0.7458, 0.4241], ["Nb", "4e", 0.492, 0.2355, 0.3327], ["O", "4e", 0.0027, 0.067, 0.0993], ["O", "4e", 0.0844, 0.585, 0.784], ["O", "4e", 0.1484, 0.0722, 0.4522], ["O", "4e", 0.2338, 0.5978, 0.1534], ["O", "4e", 0.2803, 0.0804, 0.8453], ["O", "4e", 0.348, 0.5996, 0.5389], ["O", "4e", 0.4165, 0.0695, 0.2192], ["O", "4e", 0.4578, 0.5749, 0.9]]}}, "values": {"volume_Å3_per_atom": 11.4, "density_g_per_cm3": 5.71, "formation_energy_eV_per_atom": -2.402, "band_gap_eV": 0.78, "least_direct_gap_eV": 0.88, "magnetic_order": "none"}, "notes_on_the_results": {"notes": ["Relaxed CuNb₃O₈: space group P2_1/c, 48 atoms in the primitive cell, 11.40 Å³ per atom, 5.71 g/cm³", "Neighbours: Cu has 6 O at 2.06 to 2.32 Å [CuO₆ octahedron, uneven bonds, angles 78 to 102°]. Nb1 has 6 O (5 at 1.84 to 2.05 and 1 at 2.31 Å) [NbO₆ octahedron, uneven bonds, angles 76 to 104°]. Nb2 and Nb3 have 6 O at 1.85 to 2.26 Å [NbO₆ octahedron, uneven bonds, angles 77 to 106°]. O1, O3 and O7 have 2 Nb at 1.87 to 2.06 Å and 1 Cu at 2.06 to 2.23 Å. O2 and O5 have 3 Nb at 1.92 to 2.31 Å. O4 and O6 have 2 Nb (1 at 1.84 to 1.85 and 1 at 2.11 Å) and 1 Cu at 2.10 to 2.14 Å. O8 has 2 Nb at 1.93 and 1.95 Å (135° apart) and 1 Cu at 2.32 Å. The shortest Cu–Nb distance is 3.19 Å and Nb–Nb 3.19 Å.", "Formation energy: −2.402 eV per atom, from fcc Cu (space group Fm-3m), bcc Nb (space group Im-3m) and O₂ molecules.", "Magnetism: no moments. No lower state came from starting with parallel or opposed spins.", "Band gap (PBEsol): 0.78 eV, indirect, from the zone-boundary point k = (0.5, 0.5, −0.5) to a point near k = (0, 0.25, 0). The least direct gap is 0.88 eV, at a point near k = (0, 0.36, 0). Here k is in the reciprocal axes of the conventional cell."]}, "run_times": {"this_calculation": ["The learned potential PET-MAD, first guess at the structure, which DFT may not use (48 atoms): 20 s on 4 vCPUs (Intel Xeon).", "VASP, PBEsol single point, 5 runs (48 atoms): from 2.1 min (18 k-points, light settings) to 18 min (48 k-points) on 32 vCPUs, summing to 46 min.", "The learned potential PET-OMat, finite-difference Hessian to precondition DFT's relaxation (48 atoms): 25 s on 4 vCPUs (AMD EPYC).", "VASP, PBEsol relaxation (48 atoms, 18 k-points, 5 steps): 19 min on 32 vCPUs (AMD EPYC).", "VASP, PBEsol single point with band energies (48 atoms, 40 k-points, bands at 172 k-points): 37 min on 32 vCPUs (AMD EPYC).", "Together these used 54 vCPU-hours."]}}